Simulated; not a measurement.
{"material": "amorphous C₉₂H₈ at 3.156 g/cm³", "nominal_atomic_percent": {"C": 92.0, "H": 8.0}, "how_its_cells_were_made": "Learned potentials (NEPs) cooled 6 melts of about 105 atoms (starting temperature 4000 K) at 8.8 to 560 K/ps, at the stated density. Of several coolings of each, the amorphous one of lowest energy was annealed by the learned potential PET-MAD. The amorphous ones were 5 from NEP89. VASP, in r²SCAN+rVV10 without spin, then relaxed each glass's atoms at 0 K. Springs hindered gas molecules from forming while it was hot. The density is an input. So fast a quench leaves far more dangling bonds than a real film has, and the composition may really crystallise or unmix.", "remarks": ["Some of these results are doubtful; see the notes after them."], "cell": "Number 2 of 5. One cell's values scatter about the glass's.", "atoms_in_the_cell": {"C": 95, "H": 8}, "structure": {"method": "A learned potential's quench, last relaxed in r²SCAN+rVV10 by our DFT code.", "cubic_cell_side_angstrom": 8.456, "positions_angstrom": {"C": [[7.24, 2.69, 3.54], [6.03, 8.11, 0.65], [0.98, 3.0, 5.24], [0.58, 4.38, 5.64], [7.29, 7.7, 2.79], [0.52, 4.51, 7.17], [3.4, 6.71, 2.01], [4.62, 4.36, 2.77], [2.63, 0.51, 1.14], [7.61, 4.7, 4.89], [5.75, 4.29, 2.1], [7.18, 7.98, 7.03], [6.65, 0.7, 4.83], [3.48, 0.2, 3.45], [4.15, 2.37, 0.3], [1.97, 5.4, 3.75], [7.54, 3.99, 0.64], [1.44, 4.35, 1.64], [6.22, 3.48, 1.02], [7.29, 2.08, 4.91], [1.59, 5.33, 5.17], [4.34, 0.25, 7.42], [3.24, 6.19, 3.46], [4.64, 1.12, 3.72], [2.2, 6.68, 1.14], [0.09, 7.7, 0.68], [3.15, 1.82, 5.07], [2.64, 3.12, 6.95], [3.45, 7.43, 4.29], [0.01, 6.19, 0.59], [3.15, 2.89, 1.34], [5.54, 1.0, 2.6], [7.68, 2.31, 7.3], [4.13, 2.47, 4.1], [8.33, 3.49, 3.01], [4.56, 4.61, 5.14], [4.98, 2.41, 6.46], [2.27, 2.66, 5.79], [2.11, 4.06, 3.08], [6.77, 5.35, 2.35], [1.06, 8.38, 7.07], [4.29, 1.13, 6.05], [2.03, 1.79, 1.64], [1.55, 1.74, 3.11], [2.65, 6.52, 8.11], [5.62, 2.56, 0.29], [7.36, 5.39, 1.02], [4.43, 6.67, 6.3], [7.76, 3.76, 7.63], [1.14, 3.06, 3.67], [6.85, 1.66, 2.58], [2.96, 5.05, 8.13], [3.92, 0.9, 0.27], [5.1, 3.24, 5.09], [8.44, 7.16, 3.6], [2.38, 1.0, 4.06], [5.18, 0.45, 5.02], [7.99, 4.9, 3.37], [0.65, 5.93, 3.07], [3.62, 8.2, 2.05], [1.08, 5.77, 1.58], [5.44, 6.48, 3.95], [7.73, 1.26, 1.43], [7.3, 6.41, 6.99], [6.73, 0.42, 3.36], [8.22, 1.49, 8.41], [4.45, 5.27, 6.29], [7.43, 8.23, 1.41], [4.9, 0.3, 1.42], [0.5, 0.54, 5.78], [1.4, 6.84, 7.15], [7.61, 8.3, 5.61], [4.02, 3.1, 7.41], [3.86, 7.3, 7.36], [4.27, 4.59, 7.58], [0.24, 5.96, 7.58], [2.3, 7.53, 5.11], [7.34, 6.01, 5.55], [8.37, 0.06, 7.93], [1.54, 0.13, 4.84], [5.96, 0.29, 7.68], [2.43, 4.05, 0.66], [1.89, 4.06, 7.71], [6.59, 3.38, 4.72], [4.49, 5.34, 3.84], [3.52, 3.41, 2.81], [0.22, 3.43, 1.53], [1.81, 6.45, 5.83], [0.59, 2.01, 1.09], [4.81, 7.39, 4.98], [1.49, 7.96, 1.28], [8.43, 2.0, 5.84], [7.88, 7.05, 4.91], [6.16, 1.91, 7.47], [6.3, 6.59, 2.95]], "H": [[4.23, 6.2, 1.53], [5.85, 7.04, 0.5], [1.29, 8.07, 2.35], [0.65, 1.14, 3.08], [5.07, 4.84, 8.27], [1.92, 0.51, 7.39], [6.91, 4.22, 7.13], [6.55, 5.94, 7.62]]}}, "density": {"method": "It's an input.", "g_per_cm3": 3.16}, "pressure": {"method": "The static pressure at that density, in r²SCAN+rVV10 by our DFT code.", "known_error": "It was within 1.5 GPa of VASP's in 19 films. It depends on the quench, and isn't a prediction of a deposited film's stress.", "caution": "Some of these results are doubtful; see the notes after them.", "gpa": 21.6, "notes_on_the_results": {"caution": ["At this density the quenched network is strongly compressed, so the values below aren't those of a film that is free of stress."]}}, "thermal_conductivity": {"method": "Calculated by the harmonic theory of Allen and Feldman, in r²SCAN+rVV10 without spin, by our plane-wave PAW DFT code. That relaxed the cell's atoms again at its volume, to 0.003 eV/Å, and found its force constants by perturbation theory, at 500 eV and the k-point (¼, ¼, ¼). They were interpolated to 4×4×4 wavevectors. The long-ranged forces of the Born charges are left out in this cell, where the filled and empty levels at that k-point, which may be a defect's, lie within 0.5 eV, and the levels there are smeared by 0.05 eV. A mode's diffusivity sums its couplings to the others by the heat flux, and we gave that sum's delta function a Gaussian's standard deviation of 3.2 meV, which is four spacings of the lower half of the modes. The modes have Bose–Einstein statistics, and the structure is frozen at every temperature. Anharmonicity, the long free paths of sound waves, any electrons' heat and a film's interfaces are left out.", "known_error": "It failed its check, and can read far too low. For 17 films of silicon nitride, silicon and carbon at room temperature, it gave a median 0.7 of the measured value, and 0.4 to 1.0 for eight in ten. It told them apart no better than one constant does. Hydrogenated silicon came out at a third of the measured value, and a bulk diamond-like carbon at under a tenth. Three carbon films read 0.8 to 1.5 at room temperature, and 0.4 to 0.9 at 100 K.", "cautions": ["Some of these results are doubtful; see the notes after them."], "at_300_k_w_per_m_k": 2.34, "along_x_y_and_z_at_300_k_w_per_m_k": [1.93, 2.57, 2.51], "by_temperature_w_per_m_k": {"100 K": 0.465, "150 K": 0.942, "200 K": 1.45, "250 K": 1.92, "300 K": 2.34, "400 K": 2.98, "500 K": 3.42, "600 K": 3.72}, "notes_on_the_results": {"cautions": ["In this cell, halving or doubling the Gaussian changes the value at 300 K by 21%.", "In this cell, halving or doubling the Gaussian changes the value at 100 K by 57%."]}}, "notes_on_the_results": {"remarks": ["1 of the 6 melts ended with crystallites or stacked layers, and is left out."]}, "run_times": ["r²SCAN+rVV10 relaxation, perturbation theory and Allen–Feldman sums in our DFT code (103 atoms): 317 s on 16 vCPUs (AMD EPYC)."]}